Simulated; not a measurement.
{"formula": "Sr8RhPdAu2", "space_group": "P2/m", "property": "orbital make-up of the electronic states", "method": {"name": "r²SCAN, with Löwdin's projections of the states", "program": "our DFT code", "known_error": "In our tests on 61 crystals, our DFT code and VASP agreed within 0.05 eV on a centre and 1 point on a share nine times in ten, but another choice of orbitals often changes a share by 10 to 60% of itself, and typically moves a centre by 0.1 eV, or by 0.3 for an early metal's d and 0.7 for a metal's p."}, "notes": ["Our DFT code projects the states on free atoms' orbitals, made orthogonal by Löwdin's method, and our own script averages over energy, so counts and shares are approximate.", "A shell's centre is the mean energy of the middle 80% of its filled states, over all its element's atoms, and its marks are the means around their 10% and 90% points. Its count includes its share of the bonds, so a formally empty shell has one too.", "Energies are from the Fermi level, and states are counted down to −12 eV. A shell may have gaps between its marks, so its centre is a mean and needn't be a level. Weight in a distant band can pull a mark far out, and the centre too.", "Densities of states are of both spins, and are converged to about 5%, except beside narrow peaks and in dips. Those at the Fermi level are averaged over about 0.1 eV, so beside a steep edge they take in its tail.", "The rest of the states lies in shells that aren't named, such as most elements' outer s, or in no orbital, as between the atoms. Most metals' empty p shells aren't projected on, so their neighbours' counts and shares take in part of that weight.", "The empty d shell of Sr is projected on for the shares, and not for the counts.", "The d shell of Sr is wide enough to take in part of the neighbours' states, so its weight at the Fermi level can be too high.", "These states are calculated without spin–orbit coupling, which would split Au 5d."], "structure": {"cell": {"a": 7.203, "b": 9.003, "c": 7.295, "beta": 90.19}, "sites": [["Sr", "2m", 0.254, 0, 0.6827], ["Sr", "2n", 0.2624, 0.5, 0.6766], ["Sr", "4o", 0.2227, 0.2428, 0.1659], ["Rh", "1a", 0, 0, 0], ["Pd", "1b", 0, 0.5, 0], ["Au", "2l", 0.5, 0.2476, 0.5]], "relaxed_in": "r²SCAN", "starting_structure": "a calculated one from the Alexandria database"}, "values": {"filled_shells": {"Rh 4d": {"electrons_per_atom": 9.2, "centre_eV": -1.59, "lower_mark_eV": -1.7, "upper_mark_eV": -1.4}, "Pd 4d": {"electrons_per_atom": 9.8, "centre_eV": -2.8, "lower_mark_eV": -2.9, "upper_mark_eV": -2.7}, "Au 5d": {"electrons_per_atom": 9.9, "centre_eV": -4.85, "lower_mark_eV": -4.9, "upper_mark_eV": -4.7}}, "states_at_the_fermi_level_per_eV_per_atom": 0.62, "mean_states_per_eV_per_atom_in_ranges_from_the_fermi_level": {"−1.5 to 0 eV": 0.58, "−0.3 to 0 eV": 0.39, "0 to 0.3 eV": 0.58, "0 to 1.5 eV": 0.87}, "shares_at_the_fermi_level_percent": {"Sr 4d": 58, "Rh 4d": 2, "Au 5d": 1, "Pd 4d": 1, "the rest": 38}, "states_at_the_fermi_level_per_eV_per_atom_of_its_element": {"Sr 4d": 0.54, "Rh 4d": 0.15, "Pd 4d": 0.044, "Au 5d": 0.022}}, "ground_state": {"method": "r²SCAN", "program": "our DFT code", "energy_above_hull_meV_per_atom": 16, "magnetic_order": "none"}, "notes_on_the_results": {"notes": ["Within 1.5 eV of the Fermi level the density of states, per eV and atom and averaged over about 0.1 eV, is highest (2.19) at the lower end of that range. Within 1.5 eV of the Fermi level it is lowest (0.30) at −0.20 eV."]}, "run_times": {"this_property": ["Our DFT code, r²SCAN single point with density of states, 2 runs (12 atoms, 100 k-points, 648-point k-mesh for the density of states): 58 to 74 s each on 16 vCPUs (AMD EPYC).", "Of these, the runs added for the analysis of the shells (methods run: r²SCAN) used 20 vCPU-minutes.", "Of these, the runs added for the analysis of the Fermi level (methods run: r²SCAN) used 15 vCPU-minutes.", "A calculation may also rest on runs that weren't added for it."]}}